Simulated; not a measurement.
{"formula": "Ir3Zn4", "space_group": "P6_3/m", "property": "electric field gradients and quadrupole couplings", "method": {"name": "r²SCAN", "program": "dft", "known_error": "These runs use's own PAW data, which differ from the ground state's."}, "notes": ["The gradients are for atoms at rest. Vzz is the tensor's principal value of largest size. A coupling is the size of eQVzz/h, for the isotope's tabulated quadrupole moment Q (Stone, IAEA, INDC(NDS)-0833, 2021). A site's number counts its element's sites in the structure's order.", "Spin–orbit coupling is left out, which can move the gradients at and beside Ir. In our tests it moved some heavy elements' by next to nothing, and Bi's in Bi₂Se₃ by over half."], "caution": "Some of these results are doubtful; see the notes after them.", "values": {"sites": {"Ir": {"Vzz_1e21_V_per_m2": -2.42, "asymmetry": 0.29, "Vzz_axis": "at right angles to c (towards a neighbouring Zn)", "isotope": "191Ir", "quadrupole_coupling_size_MHz": 47.8, "highest_NQR_line_MHz": 24.3}, "Zn1": {"Vzz_1e21_V_per_m2": 9.2, "asymmetry": 0.0, "isotope": "67Zn", "quadrupole_coupling_size_MHz": 27.1, "highest_NQR_line_MHz": 8.14}, "Zn2": {"Vzz_1e21_V_per_m2": -6.01, "asymmetry": 0.83, "isotope": "67Zn", "quadrupole_coupling_size_MHz": 17.7, "highest_NQR_line_MHz": 4.83}}}, "structure": {"cell": {"a": 7.077, "c": 4.477}, "sites": [["Ir", "6h", 0.0369, 0.2462, 0.25], ["Zn", "2c", "1/3", "2/3", 0.25], ["Zn", "6h", 0.4615, 0.3794, 0.25]], "relaxed_in": "r²SCAN", "starting_structure": "a calculated one from the Open Quantum Materials Database"}, "ground_state": {"method": "r²SCAN", "program": "dft", "energy_above_hull_meV_per_atom": 105, "magnetic_order": "none"}, "notes_on_the_results": {"notes": ["At Ir, a coarser mesh of k-points changes the gradient by 19%.", "By Löwdin's projections in the DFT code, Ir's d orbitals hold 8.31 electrons, and dxy + dx²−y² − (dxz + dyz)/2 − dz² is −0.01, with z along the axis of Vzz. These counts move charge from anions to cations, so they compare only between sites with like neighbours, and to about 0.03 electron. A positive imbalance makes Vzz more positive, but uneven p orbitals, which aren't counted, often outweigh it.", "The gradient at Ir is less sure than the known error says.", "At Zn1 and Zn2, a coarser mesh of k-points may change the gradient by up to a quarter, or by 0.04 × 10²¹ V/m² where it is small.", "Where the asymmetry is near 1, Vzz's sign and axis say little."]}, "run_times": {"this_property": ["r²SCAN single point with electric field gradients (14 atoms, 1,134 k-points): 93 s on 4 vCPUs (Intel Xeon).", "r²SCAN single point with electric field gradients on a coarser k-mesh as a check (14 atoms, 539 k-points): 14 s on 4 vCPUs (Intel Xeon).", "r²SCAN single point (14 atoms, 539 k-points): 39 s on 4 vCPUs (Intel Xeon).", "Together these used 9.7 vCPU-minutes."]}}